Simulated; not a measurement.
{"formula": "Ti8N5", "space_group": "P-4m2", "property": "surface energy and work function", "of": {"face": "(1 0 0)", "terminations": ["Ti4N2, with Ti4N3 at 2.09 Å beneath it as cut", "Ti4N3, with Ti4N2 at 2.09 Å beneath it as cut"]}, "method": {"name": "r²SCAN on a slab", "program": "dft", "known_error": "In our r²SCAN tests, work functions were 0.2 eV too low on average and up to 0.7 (37 faces of 16 crystals), and five elements' mean surface energies within 21% of measurement; compounds' are untested."}, "notes": ["The surface stress is rough: in our test on one face of a metal, it went from 0.8 to 1.9 N/m with the mesh and the thickness.", "The cut breaks 44.6 Ti–Ti (2.85 to 3.14 Å) and 13.9 Ti–N (2.09 Å) bonds per nm², for the two new faces together.", "The slab's two sides differ, so its energy and stress are their means, and any pair of numbers is in the order of the terminations.", "The slab is bare and stoichiometric. A learned potential (PET-OMat) chose its cut and starting positions, from which r²SCAN relaxed it, with its middle held. A reconstruction may have been missed, and no other thickness was tried."], "values": {"mean_surface_energy_J_per_m2": 1.8, "work_function_eV": [3.39, 3.04], "mean_tensile_surface_stress_averaged_over_directions_N_per_m": 3.9, "outer_atoms_move_out_from_slab_middle_A": [{"Ti": {"least": -0.13, "greatest": -0.01}, "N": 0.13}, {"Ti": -0.1, "N": 0.1}]}, "structure": {"cell": {"a": 4.181, "c": 8.579}, "sites": [["Ti", "2e", 0, 0, 0.2409], ["Ti", "2f", 0.5, 0.5, 0.256], ["Ti", "2g", 0, 0.5, 0.0156], ["Ti", "2g", 0, 0.5, 0.4854], ["N", "1a", 0, 0, 0], ["N", "1b", 0.5, 0.5, 0], ["N", "1c", 0.5, 0.5, 0.5], ["N", "2g", 0, 0.5, 0.2488]], "relaxed_in": "r²SCAN", "starting_structure": "a calculated one from the Materials Project", "slab": {"atoms": 39, "thickness_A": 12.5, "surface_cell": {"a": 4.18, "b": 8.58, "gamma": 90.0}}}, "ground_state": {"method": "r²SCAN", "program": "dft", "energy_above_hull_meV_per_atom": 44, "magnetic_order": "none"}, "run_times": {"this_property": ["The learned potential PET-OMat, first guess at the structure, which DFT may not use (13 atoms): 11 s on 4 vCPUs (AMD EPYC).", "The learned potential PET-OMat, screening and relaxations of candidate slabs, 3 runs (at most 112 atoms): from 38 s (1 face) to 2.8 min (12 faces) on 16 vCPUs, summing to 4.5 min.", "r²SCAN relaxation in a fixed cell (26 atoms, 81 k-points, cell with vacuum, 5 steps): 4 s on one H100 GPU.", "r²SCAN single point, 3 runs: from 27 s (13 atoms, 1,456 k-points) to 33 s (13 atoms, 1,352 k-points) on 16 vCPUs (AMD EPYC), summing to 91 s.", "r²SCAN relaxation in a fixed cell, 3 runs (39 atoms, cell with vacuum): from 75 s (36 k-points, 6 steps) to 2.3 min (36 k-points, 8 steps) on 16 vCPUs, summing to 4.9 min.", "r²SCAN single point, 3 runs (39 atoms, cell with vacuum): from 34 s (91 k-points) to 1.8 min (78 k-points) on 16 vCPUs, summing to 3.1 min.", "r²SCAN single point (13 atoms, 1,404 k-points): 2.0 min on 4 vCPUs (Intel Xeon 6975P-C).", "Together these used 3.9 vCPU-hours and 4 s of an H100.", "These runs were for 4 cuts of its faces together."]}}